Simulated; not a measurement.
{"formula": "BaO2", "space_group": "I4/mmm", "property": "Seebeck coefficient against doping and temperature", "of": {"carriers": "electrons"}, "method": {"name": "Boltzmann equation at a constant relaxation time, on HSE06's bands with spin–orbit coupling, as our own script fitted them to its levels and r²SCAN's", "program": "The DFT code and BoltzTraP2 26.3.1", "known_error": "In our only tests with gaps over 1 eV in r²SCAN, on three oxides and TiCoSb, whose gaps reach 2.2 eV, it fell short of all 14 measured coefficients, typically by a third."}, "notes": ["BoltzTraP2 interpolated the bands from 276 k-points that symmetry leaves distinct, and misses further points near the edges by about 1 meV.", "Each mass is that of one parabolic band with as many electrons and the same conductivity or Seebeck coefficient.", "The values without an axis are for grains of all orientations side by side.", "While one sign of carrier conducts, the coefficient depends on how the relaxation time changes with energy, and not on its length. The second set of values has scattering in proportion to the density of states, which in doped crystals missed measurements by more, nearly always falling short, and sometimes had the wrong sign.", "The highest power factor is sought among the dopings of 10¹⁷ to 10²¹ per cm³ that give the coefficient the carriers' own sign, and leave the Fermi level within 0.5 eV of the gap.", "Doping only moves the Fermi level in the static crystal's bands, which is crude at 10²¹ per cm³. Phonon drag and polarons are left out, and whether the crystal can be so doped or so heated isn't calculated.", "The remaining notes are on the crystal's structure and ground state.", "The gap in r²SCAN is typically 20 to 30% too narrow, by our tests."], "caution": "Some of these results are doubtful; see the notes after them.", "structure": {"cell": {"a": 3.81, "c": 6.858}, "sites": [["Ba", "2a", 0, 0, 0], ["O", "4e", 0, 0, 0.3921]], "relaxed_in": "r²SCAN", "starting_structure": "a measured one from the Crystallography Open Database"}, "values": {"net_doping_per_cm3": [1e+18, 1e+19, 1e+20, 1e+21], "seebeck_coefficient_microvolt_per_K": {"300 K": [-438, -244, -86, null], "600 K": [-527, -331, -149, null], "900 K": [-580, -382, -194, null]}, "seebeck_coefficient_with_scattering_by_density_of_states_microvolt_per_K": {"300 K": [-390, -202, -60, null], "600 K": [-482, -286, -114, null], "900 K": [-534, -337, -154, null]}, "seebeck_coefficient_by_axis_microvolt_per_K": {"a": {"300 K": [-438, -244, -86, null], "600 K": [-527, -331, -149, null], "900 K": [-580, -383, -194, null]}, "c": {"300 K": [-438, -244, -85, null], "600 K": [-526, -330, -148, null], "900 K": [-578, -381, -192, null]}}, "conductivity_over_relaxation_time_1e18_per_ohm_m_s": {"300 K": [0.05, 0.5, 5.0, null], "600 K": [0.05, 0.5, 5.0, null], "900 K": [0.05, 0.5, 4.9, null]}, "conductivity_over_relaxation_time_by_axis_1e18_per_ohm_m_s": {"a": {"300 K": [0.066, 0.66, 6.6, null], "600 K": [0.066, 0.66, 6.6, null], "900 K": [0.066, 0.65, 6.5, null]}, "c": {"300 K": [0.018, 0.18, 1.8, null], "600 K": [0.018, 0.18, 1.8, null], "900 K": [0.018, 0.18, 1.8, null]}}, "fermi_level_above_the_conduction_band_bottom_eV": {"300 K": [-0.07, 0.0, 0.12, null], "600 K": [-0.19, -0.06, 0.1, null], "900 K": [-0.33, -0.15, 0.07, null]}, "conductivity_mass_in_electron_masses": {"300 K": [0.56, 0.56, 0.56, null], "600 K": [0.56, 0.56, 0.57, null], "900 K": [0.57, 0.57, 0.57, null]}, "seebeck_mass_in_electron_masses": {"300 K": [0.65, 0.65, 0.65, null], "600 K": [0.65, 0.65, 0.65, null], "900 K": [0.65, 0.65, 0.65, null]}, "highest_power_factor_over_relaxation_time_1e10_W_per_m_K2_s": {"300 K": 4.0, "600 K": 11, "900 K": 20}, "doping_at_that_power_factor_per_cm3": {"300 K": 5e+19, "600 K": 1e+20, "900 K": 2e+20}, "seebeck_coefficient_at_that_power_factor_microvolt_per_K": {"300 K": -130, "600 K": -131, "900 K": -131}, "gap_of_these_bands_eV": 3.81}, "ground_state": {"method": "r²SCAN", "program": "dft", "energy_above_hull_meV_per_atom": 0, "magnetic_order": "none"}, "notes_on_the_results": {"notes": ["The bands are r²SCAN's, corrected by a fit to HSE06's own levels at 66 k-points. Near the edges the fit misses a point that is left out of it by about 1 meV, on average.", "The bands have a gap of 3.80 eV, against a gap of 2.68 eV in r²SCAN with spin–orbit coupling.", "Within 0.3 eV of their bottom, the conduction bands have minima at the zone-boundary point k = (0, 0, 1) (one valley). Here k is in the reciprocal axes of the conventional cell. Valleys with a barrier of under 15 meV between them count as one.", "A null Seebeck coefficient at one doping is where the Fermi level would lie over 0.5 eV beyond the gap, which wasn't calculated.", "The remaining notes are on the crystal's structure and ground state.", "Learned potentials relaxed some other structures of this formula and put them higher, and DFT didn't calculate them, so one may still be lower."]}, "run_times": {"this_property": ["r²SCAN+SOC single point with band energies, 5 runs (3 atoms, 200 k-points): from 6 s (bands at 6 k-points) to 23 s (bands at 191 k-points) on 4 vCPUs, summing to 62 s.", "Gaussian-process model of a hybrid's correction to the bands, 3 runs: 1 s each on 4 vCPUs (Intel Xeon), summing to 3 s.", "HSE06+SOC single point with band energies, 2 runs (3 atoms, 5×5×5 k-mesh, light settings): 55 s (bands at 20 k-points) and 1.8 min (bands at 28 k-points) on 16 vCPUs.", "BoltzTraP2, band interpolation and Boltzmann transport (3 atoms, 3 bands, 276 irreducible k-points): 7 s on 4 vCPUs (Intel Xeon).", "BoltzTraP2, band interpolation and search for valleys (3 atoms, 3 bands, 276 irreducible k-points): 4 s on 4 vCPUs (Intel Xeon).", "Together these used 49 vCPU-minutes."]}}